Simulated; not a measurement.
{"fragment": "PF", "formula": "PF", "face": "Ni₂Al₃(10-11)", "about": "Part of a network of reactions for the thermal atomic layer deposition of Ni2Al3 on itself. The slab was cut from the crystal at rev-vdW-DF2's lattice (a = 4.023, c = 4.895 Å), and is 8.5 Å thick, with its lowest 56% of atoms held and Al outermost. In rev-vdW-DF2 it had the lowest surface energy of 27 endings of 9 low-index faces that aren't polar, each in its smallest cell, at chemical potentials midway between those of the film's equilibria with its two neighbouring solids. In rev-vdW-DF2's tests of this slab with Cl, CO and an adatom, a finer k-mesh than the energies' moved an energy of adsorption by up to 0.01 eV (0.9%), a wider cell (where the site was the same) by 0.01 eV (0.9%), and more held layers by 0.04 eV (2.9%), where the percentages are of those energies' mean size.", "method": "Plane-wave PAW DFT. rev-vdW-DF2 made the structures and vibrations, from starts that learned potentials proposed, and r²SCAN+rVV10, optB88-vdW and RPBE are single points on those structures. optB88-vdW is close kin to rev-vdW-DF2, so their agreement shows little, and RPBE has no dispersion, so it binds large fragments too weakly. A star marks what is adsorbed. Each fragment is alone in its cell on a clean face, where a film that grows is crowded and rough. Energies are electronic, with no zero-point energy unless they say so. The slab is Al60Ni30, with its lowest 50 atoms held, in a cell of 1.21 nm² by 25 Å, with a dipole correction. Its k-mesh is 2×2 shifted for structures and 3×3 for energies, which are extrapolated from a Gaussian smearing of 0.2 eV. Each energy had a search for lower electronic states. rev-vdW-DF2's also tested for a magnet, and the other methods have spin only where it found one. Free molecules and solids were relaxed in rev-vdW-DF2 too, in cells and meshes of their own, and each method has one cutoff for them and the slab. Atoms count as bonded within 1.22 times the sum of their covalent radii plus 0.1 Å, and hollows of different stacking aren't told apart. Wavenumbers are with the slab held still, so by the reduced mass the stretch of a bond to one of its atoms is too low, by up to about half where that atom is much the lighter.", "search": "The learned potential PET-MAD relaxed 40 starts, which were made by docking it at random sites. It then tried 16 changes to the lowest. Another learned potential relaxed 48 more starts. DFT relaxed 2 of the proposed structures.", "known_errors": ["Against 9 binding energies of H, O and small molecules on Ru, Rh and Ir, derived from measurements, the mean absolute error was 0.33 eV (29% of the mean size) in rev-vdW-DF2, 0.49 (43%) in r²SCAN+rVV10, 0.33 (29%) in optB88-vdW and 0.29 (25%) in RPBE. In rev-vdW-DF2, all of them were too strong. RPBE's error is mostly that of NH₃ and two alkanes, which it binds too weakly or not at all. In rev-vdW-DF2, 7 differences between them of over 0.2 eV (0.61 on average) were 25% off, and 100% had the right sign. So rev-vdW-DF2 missed our pass mark (0.2 eV and 25%, with differences under 50% off and 85% right in sign). Trends between faces are barely tested. No measured case had a halogen, a precursor or a large ligand, or was on Mo or a compound.", "A random 75 early fragments were searched again, about three times as hard and from another seed. In rev-vdW-DF2 that found a state over 0.1 eV lower (3% of a mean formation energy) in 6 of them, by at most 0.8 eV. The larger ones among them had had about 50 to 65 starts on PET-MAD, where later ones have 112."], "first_starts_that_became_something_else_on_PET-MAD": {"F* + P*": 27}, "formation_energy_eV": {"reaction": "HF(g) + PH3(g) → PF* + 2 H2(g)", "rev-vdW-DF2": -1.84, "r²SCAN+rVV10": -1.95, "optB88-vdW": -1.86, "RPBE": -1.5, "range": "0.45 eV, 25% of their mean size (0.11 eV without RPBE)", "signs": "agree"}, "in_rev-vdW-DF2": {"bonded": "P to 4 Al", "bonds_to_the_slab_Å": {"P2–Al(s)": [2.5, 2.5, 2.51, 2.52]}, "own_bonds_Å": {"F1–P2": 1.66}, "bader_charge_e": -1.57, "bader_charges_e": {"F1": -0.8, "P2": -0.78}, "work_function_eV": {"clean": 3.87, "with_it": 4.32}, "largest_move_of_a_slab_atom_Å": 0.33, "wavenumbers_cm-1": "72 73 195 257 261 665", "poses_and_their_eV_above_it_on_the_structures_mesh": [["P to 4 Al", 0.0], ["P to 4 Al", 0.15]], "structure_Å": "F1 0.00 0.00 3.25; P2 0.01 0.01 1.60; Al(s) 0.99 1.65 -0.02; Al(s) -1.03 -1.74 0.11; Al(s) -1.65 1.07 0.06; Al(s) 1.73 -0.95 0.05"}, "run_times": ["a search for a fragment's poses with the learned potential PET-MAD (92 atoms): 194 s on 16 vCPUs (AMD EPYC).", "relaxations with a learned potential, and not DFT (92 atoms): 13 s on one shared H100.", "rev-vdW-DF2 relaxation of a slab, 3 runs (90 to 92 atoms): 31 to 155 s each on 16 vCPUs (AMD EPYC, Intel Xeon).", "rev-vdW-DF2 single point on a slab, with a search for lower electronic states, 3 runs (90 to 92 atoms): 43 to 650 s each on 16 vCPUs (AMD EPYC, Intel Xeon).", "r²SCAN+rVV10 single point on a slab, with a search for lower electronic states, 2 runs (90 to 92 atoms): 135 to 438 s each on 16 vCPUs (AMD EPYC, Intel Xeon).", "optB88-vdW single point on a slab, with a search for lower electronic states, 2 runs (90 to 92 atoms): 32 to 43 s each on 16 vCPUs (AMD EPYC).", "RPBE single point on a slab, with a search for lower electronic states, 2 runs (90 to 92 atoms): 42 to 106 s each on 16 vCPUs (AMD EPYC, Intel Xeon).", "rev-vdW-DF2 force constants of an adsorbate by finite differences in the DFT code (92 atoms): 299 s on 16 vCPUs (Intel Xeon)."]}